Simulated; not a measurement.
{"formula": "Mg4Pt2AgAu", "space_group": "R-3m", "property": "Mössbauer parameters", "of": {"nucleus": "197Au"}, "method": {"name": "r²SCAN", "program": "dft", "known_error": "Those of linear gold(I) were 11 to 38% too small, and those of square-planar gold(III) up to 1.9 mm/s off, most of all where the measured one is near zero."}, "notes": ["Spin–orbit coupling is left out, which can move the gradients at and beside Pt and Au. In our tests it moved some heavy elements' by next to nothing, and Bi's in Bi₂Se₃ by over half.", "The line was fitted to shifts from −1.47 to +2.45 mm/s, so one outside that range may be further off."], "structure": {"cell": {"a": 4.535, "c": 22.226}, "sites": [["Mg", "6c", 0, 0, 0.126], ["Mg", "6c", 0, 0, 0.3759], ["Pt", "6c", 0, 0, 0.2513], ["Ag", "3a", 0, 0, 0], ["Au", "3b", 0, 0, 0.5]], "relaxed_in": "r²SCAN", "starting_structure": "a calculated one from the Alexandria database"}, "values": {"sites": {"Au": {"isomer_shift_mm_per_s": null, "quadrupole_splitting_mm_per_s": -0.01, "Vzz_1e21_V_per_m2": -0.116, "asymmetry": 0, "Vzz_axis": "along c (towards a neighbouring Mg)"}}}, "ground_state": {"method": "r²SCAN", "program": "dft", "energy_above_hull_meV_per_atom": 10, "magnetic_order": "none"}, "notes_on_the_results": {"notes": ["The parameters are for atoms at rest. Velocities are for the γ ray of 77.3 keV. The splitting has the sign of eQVzz, for the ground level's tabulated quadrupole moment Q of +547 mb (Stone, IAEA, INDC(NDS)-0833, 2021).", "At Au the isomer shift comes out as +3.68 mm/s.", "By Löwdin's projections in the DFT code, Au's d orbitals hold 9.83 electrons, and dxy + dx²−y² − (dxz + dyz)/2 − dz² is 0.00, with z along the axis of Vzz. These counts move charge from anions to cations, so they compare only between sites with like neighbours, and to about 0.03 electron. A positive imbalance makes Vzz more positive, but uneven p orbitals, which aren't counted, often outweigh it.", "The isomer shift is against a source in Pt, from the density at the nucleus by a straight line that is fitted to the measured shifts of 12 sites. It misses those by nearly a fifth of their range, so the shift isn't given as a value."]}, "run_times": {"this_property": ["r²SCAN single point with electric field gradients (8 atoms, 2,916 k-points): 98 s on 4 vCPUs (Intel Xeon).", "r²SCAN single point with electric field gradients on a coarser k-mesh as a check (8 atoms, 1,372 k-points): 47 s on 4 vCPUs (Intel Xeon).", "r²SCAN single point (8 atoms, 864 k-points): 22 s on 4 vCPUs (AMD EPYC).", "Together these used 11 vCPU-minutes."]}}